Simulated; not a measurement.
{"formula": "CuAlS2", "space_group": "I-42d", "property": "point defect", "of": {"defect": "Al on Cu's site"}, "method": {"name": "r²SCAN supercell at one k-point, searched from several starting structures in PBEsol, corrected for its size, and set against HSE06's band edges", "program": "VASP 6.6.1, with our DFT code for the band edges and the permittivity, and pydefect 0.10.1 for the correction", "known_error": "This sort of defect wasn't checked systematically, but donors' levels deeper than 0.1 eV were 0.4 eV from measured ones on average, and anion vacancies' 0.6 eV; formation energies were 0.5 eV off for Schottky and Frenkel pairs, nearly all in halides, and a like calculation of neutral oxygen vacancies was 0.8 eV off."}, "notes": ["Charges from +2 to −4 were calculated, in a supercell of 48 atoms whose images lie 9.9 Å apart. There, at one mean-value k-point, away from Γ, VASP relaxed 22 defect structures with PBEsol, and then, with r²SCAN, the best at each charge that the defect held. A relaxation stops, often at its first step in the second functional, once it is predicted to gain under 4 meV more in the first or 8 meV in the second, and that gain is counted. One that runs out of steps may have up to 50 meV left. The size correction (after Kumagai and Oba) uses a static permittivity of 7.8 to 8.1 by axis.", "This Al has its usual valence at a charge of +2, so at −2 the last electrons may be trapped on the host's atoms beside it. Only the nearest neighbours are listed, so longer bonds may be left out.", "The remaining notes are on the crystal's structure and ground state.", "r²SCAN puts Cu's and Ag's filled d levels too high, so such a compound's gap is typically 0.6 to 1.1 eV too narrow, and can close."], "caution": "Some of these results are doubtful; see the notes after them.", "values": {"stable_charges": null, "transition_levels": null, "formation_energy_with_fermi_level_at_valence_band_top_eV": null, "formation_energy_with_fermi_level_in_mid_gap_eV": null}, "structure": {"cell": {"a": 5.294, "c": 10.478}, "sites": [["Cu", "4a", 0, 0, 0], ["Al", "4b", 0, 0, 0.5], ["S", "8d", 0.2568, 0.25, 0.125]], "relaxed_in": "r²SCAN", "starting_structure": "a measured one from the Crystallography Open Database"}, "ground_state": {"method": "r²SCAN", "program": "our DFT code", "energy_above_hull_meV_per_atom": 0, "magnetic_order": "none"}, "notes_on_the_results": {"notes": ["The band edges are HSE06's, by our DFT code, 3.2 eV apart. Aligned by the mean electrostatic potential, HSE06's valence-band top lies 0.82 eV below r²SCAN's, and its conduction-band bottom 0.04 eV above r²SCAN's, whose gap is 2.29 eV with the supercell's settings. Unless it is said below, a deep level stays put while those edges move, so its depth changes by that edge's shift.", "The defect's levels aren't settled, since at a charge of −4 the whole cell rearranged. Started from the same rearrangement, the perfect supercell gains nothing that matters in PBEsol, so the rearrangement is the defect's own, and reaches too far for this cell.", "The study goes on without counting those runs of the defect, so none of the numbers below is settled. As the Fermi level rises through the gap, the defect's charge goes from +2 to 0, then −2. (+2/0) lies 1.99 eV above the valence-band top and 1.17 eV below the conduction-band bottom. It takes more than one electron at once (negative U), and there the charge +1 lies 0.13 eV higher. (0/−2) lies 3.12 eV above the valence-band top and 0.04 eV below the conduction-band bottom. It takes more than one electron at once, but there the charge −1 lies 0.07 eV higher, so near that a negative U isn't shown.", "At a charge of +2, it has 4 S at 2.27 Å, where Cu had 4 S at 2.31 Å. At a charge of 0, it has 3 S at 2.31 to 2.34 Å and 2 Al at 2.69 to 2.72 Å, where Cu had 4 S at 2.31 Å, and lies 0.9 Å off the site. At a charge of −2, it has 3 S at 2.39 to 2.78 Å and 3 Al at 2.55 to 2.81 Å, where Cu had 4 S at 2.31 Å, and lies 1.0 Å off the site, and one S atom has moved 0.7 Å away from the defect's site.", "Formation energy, not settled: 1.98 eV with the Fermi level in mid-gap (−1.18 eV at the valence-band top and 2.72 eV at the conduction-band bottom), under the conditions of growth that favour the defect most, with chemical potentials, counted from the elements at 0 K, of −0.95 eV for Al and 0.00 eV for Cu, in equilibrium with elemental Cu and solid CuAl₅S₈ from the Materials Project. Under the conditions that favour it least, it costs 1.70 eV more. Where the energy is below zero, the defect would form until it had moved the Fermi level.", "At a charge of 0 the defect can capture a hole from the valence-band top, which frees 1.85 eV. Its luminescence isn't settled, since its levels aren't, so these numbers are only for information. The atoms then move, by 8.9 amu^½ Å in mass-weighted distance, and give 0.97 eV to phonons, so the emission peaks at 0.88 eV. Of that relaxation, 0.10 eV is the correction for the cell's size, mostly for the ions' polarisation beyond it. The motion and its forces are only those within the cell. By the forces that set off that motion, the phonons' mean energy is 32 meV, and so the Huang–Rhys factor is 31. That makes the band 0.41 eV wide at half its height in the cold, and 0.56 eV at 300 K. The two states' parabolas cross 0.20 eV up, which is the classical barrier to capture without light. Any error in HSE06's gap passes into these energies. This capture is at the level (+1/0), 1.85 eV above the valence-band top and 1.30 eV below the conduction-band bottom. That isn't among the levels above, since the state at a charge of +1 misses being stable by 0.13 eV where it comes nearest. In that state, with one unpaired electron and 43% of the atoms' spin on one Al and one S, it has 4 S at 2.31 to 2.49 Å, where Cu had 4 S at 2.31 Å, and lies 0.4 Å off the site.", "At a charge of −4 at least one starting structure didn't settle, or rearranged the whole cell, and is left out. That near the conduction-band bottom, and at so high a charge, (0/−2) may not lie in the gap at all, given the error of the correction for the cell's size.", "These further numbers aren't settled. Another state at a charge of −4 isn't counted, since the whole cell rearranged. If it is counted, then by r²SCAN's own states, at +2, +1, 0, −1, −2, −3 and −4, the uncounted state at a charge of −4 misses being stable by 1.19 eV."]}, "run_times": {"this_property": ["Our DFT code, r²SCAN single point (8 atoms, 75 k-points): 2 s on 4 vCPUs (AMD EPYC).", "Our DFT code, HSE06 single point with band energies (8 atoms, 75 k-points, bands at 2 k-points): 17 s on 16 vCPUs (AMD EPYC).", "Our DFT code, r²SCAN single point with band energies (8 atoms, 147 k-points, bands at 4 k-points): 3 s on 4 vCPUs (AMD EPYC).", "Our DFT code, r²SCAN DFPT Γ-point phonons, permittivity and Born charges with their ground state (8 atoms, 5×5×5 k-mesh, 6×6×6 k-mesh for the field's response in a reduced basis): 66 s on 16 vCPUs (AMD EPYC).", "pydefect, finite-size charge corrections, 27 runs: 2 to 3 s each on 4 vCPUs (Intel Xeon), summing to 55 s.", "Its runs, timed or not, include those on the perfect crystal, and any on an element, but not those behind its hull of competing phases."]}}